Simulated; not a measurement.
{"formula": "SrAl2As2O7", "space_group": "R32", "property": "lattice thermal conductivity", "of": {"temperature_K": 300}, "method": {"name": "the phonons' Boltzmann equation with three-phonon, four-phonon and isotope scattering, and wave-like tunnelling between branches, on forces from r²SCAN", "program": "The DFT code, phono3py 4.13 and FourPhonon 1.3, with our own scripts for the force constants", "known_error": "In our test of r²SCAN near 300 K on 44 crystals that are bonded in three dimensions, it lay typically 13% above single crystals' measured values and 50% above polycrystals', and one in ten was off by a factor of 2."}, "notes": ["The crystal is taken as perfectly ordered, and any mixing of its elements on one kind of site, as in a solid solution, would usually lower the conductivity, and greatly if their masses differ widely.", "The conductivity is a mean over directions, for the perfect lattice as it is at 0 K, whether or not that survives to this temperature.", "The force constants were fitted to the forces in 118 randomly displaced supercells, with Born charges found by perturbation theory with r²SCAN.", "The strongest bonds set the cubic forces' share, which says little of a loosely held atom.", "The carriers' medians are weighted by the heat that each mode carries, and that of the free path needn't be the product of the other two. These medians follow whichever modes still carry the heat, so more scattering can raise them.", "Branches are counted from the lowest at each wavevector.", "The phonons' mesh has 729 wavevectors, and a listed mode's share of the heat is that of all its equivalent wavevectors together. The modes nearest Γ also stand for the longer waves that the mesh misses, so their shares, and those of the lowest frequencies, depend on the mesh.", "Tunnelling between branches is in the conductivity, and is left out of the shares of the heat and of the medians.", "The grains' walls are taken to scatter every phonon. The values by axis within one grain have the bulk crystal's tunnelling.", "An element's sites are numbered in the order in which the structure lists them.", "Wavevectors q are in the reciprocal axes of the conventional cell.", "The remaining notes are on the crystal's structure and ground state.", "The gap in r²SCAN is typically 20 to 30% too narrow, by our tests."], "values": {"conductivity_W_per_m_K": 4.4, "conductivity_by_axis_W_per_m_K": {"a": 4.9, "b": 4.9, "c": 3.5}, "isotopically_pure_conductivity_W_per_m_K": 4.4, "conductivity_in_100_nm_grains_W_per_m_K": 3.3, "conductivity_by_axis_within_one_100_nm_grain_W_per_m_K": {"a": 3.7, "b": 3.7, "c": 2.4}, "frequency_below_which_heat_is_carried_in_100_nm_grains_cm-1": {"50%": 70, "90%": 197}, "percent_of_heat_by_the_lowest_three_branches_in_100_nm_grains": 60, "lattice_thermal_diffusivity_mm2_per_s": 2.3, "isochoric_heat_capacity_MJ_per_m3_K": 1.95, "heat_carriers": {"median_free_path_nm": 22, "median_speed_km_per_s": 2.7, "median_lifetime_ps": 7.2, "percent_of_heat_capacity_that_carries_half_the_heat": 1.7}, "frequency_below_which_heat_is_carried_cm-1": {"50%": 61, "90%": 157}, "percent_of_heat_by_frequency_cm-1": {"0 to 50": 34, "50 to 100": 48, "100 to 150": 7, "150 to 200": 3, "200 to 250": 1, "250 to 300": 2, "over 300": 5}, "percent_of_heat_by_branch": {"1": 20, "2": 30, "3": 17, "4": 8, "5": 7, "6": 3, "7 to 36": 14}, "modes_that_carry_the_most_heat": [{"branch": 2, "at": "q = (1/9, 0, 0)", "equivalent_wavevectors": 6, "frequency_cm-1": 26, "speed_km_per_s": 3.1, "lifetime_ps": 43, "percent_of_heat": 3.8}, {"branch": 3, "at": "q = (1/9, 0, 0)", "equivalent_wavevectors": 6, "frequency_cm-1": 51, "speed_km_per_s": 5.8, "lifetime_ps": 12, "percent_of_heat": 3.6}, {"branch": 3, "at": "q = (0, 1/9, 1/3)", "equivalent_wavevectors": 6, "frequency_cm-1": 51, "speed_km_per_s": 5.5, "lifetime_ps": 12, "percent_of_heat": 2.6}, {"branch": 1, "at": "q = (1/9, 0, 1/3)", "equivalent_wavevectors": 6, "frequency_cm-1": 25, "speed_km_per_s": 2.8, "lifetime_ps": 45, "percent_of_heat": 2.6}, {"branch": 2, "at": "q = (1/9, 0, 1/3)", "equivalent_wavevectors": 6, "frequency_cm-1": 27, "speed_km_per_s": 3.3, "lifetime_ps": 32, "percent_of_heat": 2.6}, {"branch": 1, "at": "q = (0, 1/9, 1/3)", "equivalent_wavevectors": 6, "frequency_cm-1": 28, "speed_km_per_s": 3.4, "lifetime_ps": 23, "percent_of_heat": 2.0}, {"branch": 3, "at": "q = (1/9, 0, 1/3)", "equivalent_wavevectors": 6, "frequency_cm-1": 53, "speed_km_per_s": 5.2, "lifetime_ps": 9.4, "percent_of_heat": 1.9}, {"branch": 2, "at": "q = (1/9, 1/9, 1/3)", "equivalent_wavevectors": 12, "frequency_cm-1": 45, "speed_km_per_s": 3.2, "lifetime_ps": 16, "percent_of_heat": 1.8}], "heat_capacity_weighted_anharmonic_linewidth_percent_of_frequency": 1.8, "cubic_forces_at_classical_thermal_displacements_percent_of_harmonic": 15, "four_phonon_percent_of_heat_carrying_phonons_scattering": 11, "tunnelling_percent_of_conductivity": 5}, "structure": {"cell": {"a": 5.2, "c": 23.623}, "sites": [["Sr", "3a", 0, 0, 0], ["Al", "6c", 0, 0, 0.4283], ["As", "6c", 0, 0, 0.2284], ["O", "3b", 0, 0, 0.5], ["O", "18f", 0.0123, 0.4052, 0.9334]], "relaxed_in": "r²SCAN", "starting_structure": "a calculated one from the Open Quantum Materials Database"}, "ground_state": {"method": "r²SCAN", "program": "dft", "energy_above_hull_meV_per_atom": 1, "magnetic_order": "none"}, "notes_on_the_results": {"notes": ["The conductivity would be 12% higher without four-phonon scattering, and 1% lower in the relaxation-time approximation.", "Our own correction for the longest sound waves, which phono3py's mesh samples poorly, gives 10% of the conductivity.", "Tunnelling isn't calculated again for the mean values without four-phonon scattering, with one isotope of each element and in grains, but is held at 0.22 W/(m K).", "By the fitted force constants, the lowest optical mode at Γ is 56 cm⁻¹, moving the atoms mostly perpendicular to c, with 49% of its kinetic energy on As, 39% on O (37% on O2) and 12% on Al; and the lowest mode of the waves that double the cell, at q = (0, 0, 3/2), is 32 cm⁻¹, moving the atoms mostly perpendicular to c, with 46% of its kinetic energy on As, 29% on O (29% on O2), 14% on Sr and 11% on Al. Under 40 cm⁻¹ the fit can be off by tens of cm⁻¹, and can hide a weak instability.", "A separate calculation of its harmonic spectrum, by frozen waves, found no imaginary mode at its own wavevectors."]}, "run_times": {"this_property": ["Drawing of randomly displaced supercells: 2 s on 4 vCPUs (Intel Xeon).", "r²SCAN single point, 68 runs: from 8 s (36 atoms, 6 k-points) to 54 s (60 atoms, 4 k-points) on 4 vCPUs, summing to 21 min.", "r²SCAN single point, 54 runs: from 5 s (48 atoms, 2×2×2 k-mesh) to 17 s (60 atoms, 6 k-points) on 16 vCPUs, summing to 7.9 min.", "r²SCAN DFPT permittivity and Born charges with their ground state (12 atoms, 49 k-points, further k-points of its own for the field's response): 20 s on 4 vCPUs (Intel Xeon Platinum 8488C).", "phono3py and FourPhonon, phonon Boltzmann transport with three-phonon scattering and randomly sampled four-phonon processes, after a fit of force constants to given forces (12 atoms, 729 three-phonon q-points): 3.0 min on 16 vCPUs (AMD EPYC).", "Together these used 4.3 vCPU-hours."]}}